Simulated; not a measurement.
{"formula": "Li3Pt2Ge2", "space_group": "R-3m", "property": "optical response and colour of a metal", "method": {"name": "r²SCAN", "program": "dft", "known_error": "In our tests on 21 metals, its reflectance near 633 nm missed the measured one by 4 percentage points in the median, but by 19 to 28 in copper, TiN and AuAl₂, and in an earlier test by 38 in VN."}, "notes": ["The spectrum is that of independent particles, without local fields or spin–orbit coupling. The free electrons' damping isn't calculated, but taken as 0.1 eV. The transitions between bands are smeared by 0.1 eV, and their lifetimes, which would smooth peaks and dips, are left out.", "A reflectance is a flat surface's at normal incidence, and the colour is that of its mirror reflection in daylight. They and ε are means over polarisations. The film is free-standing and has that mean ε, and the sunlight is AM1.5G. The sphere is far smaller than the wavelength, and a value for a range is a mean over photon energy.", "The lowest plasmon is taken as the first energy at which ε₁ rises through zero with an ε₂ under 2, or under 5 if that zero is sharp. The strongest peak of energy loss can lie far higher. Over 8 eV ε₁ often grazes zero, so the plasmon can be many eV wide, and another zero could have counted. Its energy hasn't been tested against measurement."], "caution": "The crystal's structure or ground state is in some doubt; see the notes after the results.", "structure": {"cell": {"a": 4.267, "c": 19.885}, "sites": [["Li", "3a", 0, 0, 0], ["Li", "6c", 0, 0, 0.1374], ["Pt", "6c", 0, 0, 0.2735], ["Ge", "6c", 0, 0, 0.4073]], "relaxed_in": "r²SCAN", "starting_structure": "a guess, made by putting other elements into another crystal's structure, and relaxing or resizing it with learned potentials"}, "values": {"unscreened_plasma_energy_of_free_electrons_eV": 6.26, "least_unscreened_plasma_energy_over_polarisations_eV": 3.47, "polarisation_of_plasmon_and_onset": "across c", "lowest_plasmon_eV": 16.29, "interband_onset_eV": null, "reflectance_percent": {"450 nm": 47, "550 nm": 59, "633 nm": 60, "650 nm": 61}, "permittivity_at_633_nm": {"ε1": -6.5, "ε2": 13}, "interband_ε2": {"0.5 eV": 23, "0.75 eV": 15, "1 eV": 15, "1.25 eV": 15, "1.5 eV": 11, "2 eV": 12, "3 eV": 6.7, "5 eV": 6.6}, "plasmonic_quality_−ε1/ε2_at_633_nm": 0.52, "colour_CIELAB": {"L*": 81, "a*": -2, "b*": 10, "C*": 10}, "sunlight_absorbed_by_an_opaque_piece_percent": 37, "daylight_through_a_10_nm_film_percent": 39, "width_of_hyperbolic_range_eV": 0.0, "absorption_of_a_small_sphere_in_water_um2_per_um3": {"400 to 700 nm": 26, "700 to 1350 nm": 4.9}, "mean_interband_ε2_from_800_to_2500_nm": 15}, "ground_state": {"method": "r²SCAN", "program": "dft", "energy_above_hull_meV_per_atom": 0, "magnetic_order": "none"}, "notes_on_the_results": {"notes": ["The free electrons' plasma energy is 6.26 eV (7.3 across c and 3.5 along c). The plasmon is given for light polarised across c, where the crystal conducts best. That polarisation's ε₁ first rises through zero at 3.53 eV, but with an ε₂ of 5.6 that is too damped to count as a plasmon. The lowest zero that is sharp, or has little loss, is the plasmon at 16.29 eV.", "Up to 8 eV, the mean ε₂ of the transitions between bands has a local peak of 8.0 at 4.3 eV. For light polarised across c, the ε₂ of the transitions between bands is already over 1 at 0.3 eV, the lowest energy that is looked at, so no onset is given. A clear window, in which it stays under 1 just above the plasmon, is looked for only where the plasmon lies under 5 eV.", "At 633 nm, by axis, ε is −11 + 12i across c and 3.4 + 13i along c. Depending on the polarisation, it reflects 69% across c and 43% along c, a contrast of 26 points.", "Between 0.5 and 5 eV, a small sphere of it in water absorbs with its most prominent peak at 3.14 eV, where its cross-section for each volume is 52 μm² per μm³ and ε is −2.5 + 4.9i for the polarisation that absorbs most. The sphere's plasmon needs ε₁ near −3.5 and a small ε₂.", "From 0.94 eV to 3.53 eV, ε₁ is negative for one polarisation and positive for another, and that is the widest of several such stretches. But to count as hyperbolic it has to be larger in size than ε₂ in both, and no such range is 0.05 eV wide. Within that stretch it comes nearest at 1.16 eV, where ε is −34 + 23i across c and 7.6 + 9.3i along c.", "The remaining notes are on the crystal's structure and ground state.", "Learned potentials relaxed some other structures of this formula and put them higher, and DFT didn't calculate them, so one may still be lower."]}, "run_times": {"this_property": ["r²SCAN single point with independent-particle optics (7 atoms, 700 k-points, 175-point k-mesh for the optics, 81 bands, k·p interpolation between the k-points): 61 s on 4 vCPUs (Intel Xeon)."]}}